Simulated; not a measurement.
{"formula": "YAg2ScS4", "space_group": "P2/m", "property": "large polarons", "method": {"name": "r²SCAN, by Fröhlich's model and Feynman's solution of it, from the band masses, the Born charges and the vibrations at Γ", "program": "dft", "known_error": "In our tests on six simple semiconductors and halides, the electrons' coupling lay within 20% of the value that follows from measurements in five (listed by Devreese, arXiv:cond-mat/0004497) and was half of it in CuCl (whose measured phonon we took from memory), and holes, edges of d or f bands and compounds of Pb, Bi or Po weren't tested."}, "notes": ["The remaining notes are on the crystal's structure and ground state.", "r²SCAN puts Cu's and Ag's filled d levels too high, so such a compound's gap is typically 0.6 to 1.1 eV too narrow, and can close."], "caution": "Some of these results are doubtful; see the notes after them.", "values": {"electron_frohlich_coupling": null, "electron_polaron_binding_meV": null, "electron_polaron_mass_m_e": null, "hole_frohlich_coupling": null, "hole_polaron_binding_meV": null, "hole_polaron_mass_m_e": null, "mean_longitudinal_polar_phonon_meV": null}, "structure": {"cell": {"a": 6.747, "b": 3.89, "c": 6.716, "beta": 111.45}, "sites": [["Ag", "1a", 0, 0, 0], ["Ag", "1e", 0.5, 0.5, 0], ["Y", "1f", 0, 0.5, 0.5], ["Sc", "1g", 0.5, 0, 0.5], ["S", "2m", 0.2641, 0, 0.7333], ["S", "2n", 0.2598, 0.5, 0.269]], "relaxed_in": "r²SCAN", "starting_structure": "a calculated one from the Alexandria database"}, "ground_state": {"method": "r²SCAN", "program": "dft", "energy_above_hull_meV_per_atom": 45, "magnetic_order": "none"}, "notes_on_the_results": {"notes": ["A vibration at Γ is imaginary, at 22i cm⁻¹, so the crystal would distort. That vibration's kinetic energy is 58% Ag, 23% S and 12% Y. The model can't be solved with that vibration. ε∞, which doesn't depend on the vibrations, is 7.38."]}, "run_times": {"this_property": ["r²SCAN DFPT Γ-point phonons, permittivity and Born charges with their ground state (8 atoms, 96 k-points, further k-points of its own for the field's response): 25 s on 16 vCPUs (AMD EPYC).", "r²SCAN DFPT Γ-point phonons with their ground state (8 atoms, 336 k-points): 51 s on 16 vCPUs (Intel Xeon).", "r²SCAN single point with band energies, 8 runs (8 atoms, 54 k-points): from 13 s (bands at 11 k-points) to 20 s (bands at 105 k-points) on 4 vCPUs (Intel Xeon), summing to 2.1 min.", "Together these used 29 vCPU-minutes."]}}